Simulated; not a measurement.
{"formula": "Ca13Y6F43", "space_group": "R3", "property": "refractive index and optical absorption", "method": {"name": "r²SCAN by independent particles, moved to HSE06's gap, without excitons, local fields, phonons or spin–orbit coupling", "program": "dft", "known_error": "We have no test on magnets, and in our tests on 54 other crystals with direct gaps over 1.2 eV, it missed the refractive index measured below the gap by 3% on average."}, "notes": ["In a magnet one shift for all transitions is crude, and those within an ion's own shell, which colour many such crystals, are missing.", "The onsets share the error of HSE06's gap. We have no test on such magnets, and in our tests on 44 magnetic insulators of 3d metals HSE06 missed the measured gap by 0.7 eV on average.", "Coordinates of k are in the reciprocal axes of the conventional cell.", "The remaining notes are on the crystal's structure and ground state.", "r²SCAN can choose the wrong magnetic order, or give one to a crystal that really has none."], "caution": "The crystal's structure or ground state is in some doubt; see the notes after the results.", "values": {"refractive_index_at_long_wavelengths": 1.59, "electronic_permittivity": 2.53, "refractive_index_at_589_nm": 1.68, "refractive_index_at_589_nm_by_polarisation": {"across c": 1.71, "along c": 1.63}, "birefringence_at_long_wavelengths": 0.041, "birefringence_at_589_nm": 0.078, "abbe_number": null, "onset_of_direct_absorption_at_1_per_μm_eV": 2.42, "onset_above_band_gap_eV": 0.89, "onset_of_direct_absorption_at_10_per_μm_eV": 2.61, "direct_absorption_at_589_nm_per_μm": 0, "efficiency_of_an_ideal_solar_cell_0.5_μm_thick_by_direct_absorption_percent": 6.4}, "structure": {"cell": {"a": 16.846, "c": 9.632}, "sites": [["Ca", "3a", 0, 0, 0], ["Ca", "9b", 0.0316, 0.7593, 0.3083], ["Ca", "9b", 0.0685, 0.5063, 0.6332], ["Ca", "9b", 0.093, 0.3931, 0.2991], ["Ca", "9b", 0.1728, 0.7688, 0.6323], ["Y", "9b", 0.0163, 0.8725, 0.6458], ["Y", "9b", 0.1431, 0.0161, 0.2882], ["F", "3a", 0, 0, 0.3826], ["F", "9b", 0.013, 0.9067, 0.1893], ["F", "9b", 0.0173, 0.8825, 0.8842], ["F", "9b", 0.0293, 0.7466, 0.5611], ["F", "9b", 0.0377, 0.7573, 0.0515], ["F", "9b", 0.0633, 0.5137, 0.3888], ["F", "9b", 0.0648, 0.5012, 0.8776], ["F", "9b", 0.085, 0.3814, 0.5439], ["F", "9b", 0.0853, 0.3869, 0.0384], ["F", "9b", 0.0869, 0.1921, 0.4554], ["F", "9b", 0.1299, 0.0153, 0.6994], ["F", "9b", 0.1518, 0.019, 0.0465], ["F", "9b", 0.1633, 0.7665, 0.3927], ["F", "9b", 0.1779, 0.7752, 0.8817], ["F", "9b", 0.1909, 0.1138, 0.4637]], "relaxed_in": "r²SCAN", "starting_structure": "a calculated one from the Materials Project"}, "ground_state": {"method": "r²SCAN", "program": "dft", "energy_above_hull_meV_per_atom": 20, "magnetic_order": "ferromagnetic", "kind_of_order_is_decided_in_this_method": false}, "notes_on_the_results": {"notes": ["Every transition is moved up by 0.58 eV, which makes the least direct gap 2.42 eV, as in HSE06. The band gap in HSE06 is 1.53 eV, and without a phonon or the flip of a spin nothing is absorbed between the two.", "The transition across r²SCAN's least direct gap, at a point near k = (0, 1, 0.07), is weak: its Kane energy 2|p|²/m is 0.07 eV, as a mean over polarisations (0.00 across c and 0.22 along c). No transition at that point up to 3.0 eV higher has a mean Kane energy of 1 eV.", "Some polarisation reaches 1 per μm at 2.42 eV, and at 2.67 eV all of them do, a spread of 0.25 eV. By axis, it is first reached at 2.56 eV across c and 2.42 eV along c. In between, the strongest absorption falls back to 0.48 per μm, at 2.55 eV.", "Up to 9 eV, the mean ε₂, smoothed by 0.1 eV, has peaks of 1.8 at 2.7 eV and 0.31 at 3.9 eV.", "The mean index rises by 0.2699 from 656 to 486 nm, for an Abbe number of 2.5, which doesn't count, since the crystal absorbs at or near those wavelengths.", "Sunlight (AM1.5G) offers 28.0 mA/cm² above the band gap of 1.53 eV, of which a film 500 nm thick on a mirror, with no reflection at its front, absorbs 5.9 by direct transitions. With only the radiative loss of a perfect absorber with that gap, a film's efficiency would be 6.4%.", "The remaining notes are on the crystal's structure and ground state.", "The magnetic order is undecided, since no order with opposed spins was tried.", "Where a spin is spread over several atoms, as here, the gap in r²SCAN was typically about half of HSE06's in our tests."]}, "run_times": {"this_property": ["HSE06 single point with band energies (62 atoms, 2×2×2 k-mesh, bands at 1 k-point, spin-polarised): 63 s on 32 vCPUs (AMD EPYC).", "r²SCAN single point with independent-particle optics (62 atoms, 4×4×4 k-mesh, 518 bands, k·p interpolation between the k-points, spin-polarised): 3.7 min on 16 vCPUs (AMD EPYC).", "r²SCAN single point with independent-particle optics (62 atoms, 4×4×4 k-mesh, 1 k-point for the optics, 180 empty bands, spin-polarised): 3.0 min on 16 vCPUs (AMD EPYC).", "Together these used 2.4 vCPU-hours."]}}